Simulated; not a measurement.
{"formula": "HfGeTe", "space_group": "P4/nmm", "property": "Seebeck coefficient against doping and temperature", "of": {"carriers": "holes"}, "method": {"name": "Boltzmann equation at a constant relaxation time, on r²SCAN's bands with spin–orbit coupling", "program": "The DFT code and BoltzTraP2 26.3.1", "known_error": "In our tests on six undoped semimetals at 300 K, it had the wrong sign in four, and missed the measured coefficients by 9 to 177 μV/K. In later tests with the DFT code on ScAs and WSi₂, whose bands overlap by over 1 eV, it had the right signs, and missed their small coefficients by up to 7 μV/K. Our only test on a doped crystal whose bands overlap by over 0.1 eV in r²SCAN was Cu₃SbSe₄, which is really a semiconductor, and there it missed measured coefficients by up to 340 μV/K. Our checks add no k-points between the lines that a note describes, so a value can occasionally be off by several times what they show, above all where many bands cross near an edge, as in a supercell."}, "notes": ["Each mass is that of one parabolic band with as many holes and the same conductivity or Seebeck coefficient. Those are of the holes alone, and count the undoped crystal's own among them.", "While one sign of carrier conducts, the coefficient depends on how the relaxation time changes with energy, and not on its length. The second set of values has scattering in proportion to the density of states, which in doped crystals missed measurements by more, nearly always falling short, and sometimes had the wrong sign. Among undoped semimetals it had the measured sign in CoSi, NbP, NbAs, TaAs and ScAs, but on r²SCAN's bands not in Fe₂VAl.", "Doping only moves the Fermi level in the static crystal's bands, which is crude at 10²¹ per cm³. Phonon drag and polarons are left out, and whether the crystal can be so doped or so heated isn't calculated."], "caution": "Some of these results are doubtful; see the notes after them.", "values": {"net_doping_per_cm3": [1e+18, 1e+19, 1e+20, 1e+21], "seebeck_coefficient_microvolt_per_K": {"300 K": [1, 1, 0, -4], "600 K": [1, 1, 1, 1], "900 K": [4, 4, 4, 8]}, "seebeck_coefficient_with_scattering_by_density_of_states_microvolt_per_K": {"300 K": [6, 6, 5, 5], "600 K": [11, 11, 11, 12], "900 K": [17, 17, 17, 16]}, "seebeck_coefficient_by_axis_microvolt_per_K": {"a": {"300 K": [1, 1, 1, -4], "600 K": [1, 1, 1, 2], "900 K": [5, 5, 5, 9]}, "c": {"300 K": [-9, -9, -9, -9], "600 K": [-16, -16, -16, -11], "900 K": [-19, -19, -19, -11]}}, "conductivity_over_relaxation_time_1e18_per_ohm_m_s": {"300 K": [250, 250, 250, 250], "600 K": [250, 250, 250, 250], "900 K": [250, 250, 250, 250]}, "conductivity_over_relaxation_time_by_axis_1e18_per_ohm_m_s": {"a": {"300 K": [370, 370, 370, 360], "600 K": [370, 370, 370, 360], "900 K": [360, 360, 360, 370]}, "c": {"300 K": [20, 20, 20, 17], "600 K": [20, 20, 20, 17], "900 K": [20, 20, 20, 18]}}, "undoped_seebeck_coefficient_microvolt_per_K": {"300 K": 1, "600 K": 1, "900 K": 4}, "undoped_seebeck_coefficient_with_scattering_by_density_of_states_microvolt_per_K": {"300 K": 6, "600 K": 11, "900 K": 17}, "undoped_seebeck_coefficient_by_axis_microvolt_per_K": {"a": {"300 K": 1, "600 K": 1, "900 K": 5}, "c": {"300 K": -9, "600 K": -16, "900 K": -19}}, "undoped_conductivity_over_relaxation_time_1e18_per_ohm_m_s": {"300 K": 250, "600 K": 250, "900 K": 250}, "undoped_conductivity_over_relaxation_time_by_axis_1e18_per_ohm_m_s": {"a": {"300 K": 370, "600 K": 370, "900 K": 360}, "c": {"300 K": 20, "600 K": 20, "900 K": 20}}, "undoped_carriers_of_each_sign_per_cm3": {"300 K": 8.3e+20, "600 K": 8.6e+20, "900 K": 9.2e+20}, "fermi_level_below_the_valence_band_top_eV": {"300 K": [0.41, 0.41, 0.42, 0.53], "600 K": [0.41, 0.41, 0.42, 0.53], "900 K": [0.41, 0.41, 0.42, 0.54]}, "conductivity_mass_in_electron_masses": {"300 K": [0.16, 0.16, 0.16, 0.19], "600 K": [0.16, 0.16, 0.17, 0.19], "900 K": [0.17, 0.17, 0.17, 0.2]}, "seebeck_mass_in_electron_masses": {"300 K": [0.48, 0.48, 0.49, 0.57], "600 K": [0.51, 0.51, 0.52, 0.62], "900 K": [0.55, 0.55, 0.56, 0.63]}, "highest_power_factor_over_relaxation_time_1e10_W_per_m_K2_s": {"300 K": null, "600 K": 0.042, "900 K": 1.8}, "doping_at_that_power_factor_per_cm3": {"300 K": null, "600 K": 1e+21, "900 K": 1e+21}, "seebeck_coefficient_at_that_power_factor_microvolt_per_K": {"300 K": null, "600 K": 1, "900 K": 8}, "overlap_of_these_bands_eV": 0.71}, "structure": {"origin_choice": 2, "cell": {"a": 3.731, "c": 10.238}, "sites": [["Hf", "2c", 0.25, 0.25, 0.2075], ["Ge", "2a", 0.75, 0.25, 0], ["Te", "2c", 0.25, 0.25, 0.6617]], "relaxed_in": "r²SCAN", "starting_structure": "a measured one from the Crystallography Open Database"}, "ground_state": {"method": "r²SCAN", "program": "dft", "energy_above_hull_meV_per_atom": 0, "magnetic_order": "none"}, "notes_on_the_results": {"notes": ["The undoped crystal's own electrons and holes change the coefficient by 10 μV/K or more up to 10²¹ per cm³ at 300 K, up to 10²¹ at 600 K and up to 10²¹ at 900 K, and the second set's often at heavier doping and lower temperature too. Those values, of which some even have their sign reversed, hang on the overlap, and on giving electrons and holes the same relaxation time. r²SCAN can close a real gap. HSE06 gives these bands no gap.", "The bands have an overlap of 0.71 eV, against an overlap of 0.73 eV without spin–orbit coupling. A narrow gap or an overlap can change much with the method, and these results with it.", "Within 0.3 eV of their top, the valence bands have maxima at a point near k = (0.18, 0.17, 0.5) (4 valleys). Here k is in the reciprocal axes of the conventional cell. Valleys with a barrier of under 15 meV between them count as one. Where two bands cross, the interpolation can make the crossing look like a valley.", "The sums count the calculated bands' states within 1.2 eV of the band edges, with BoltzTraP2's limit on the Fermi function's argument (fd._FD_XMAX) set to 60. For the second set, our script finds the mean squared velocity at each energy in bins of 0.005 meV, on up to eight randomly shifted k-meshes.", "BoltzTraP2 interpolated the bands from 1,801 k-points that symmetry leaves distinct, and misses further points in and around the overlap by about 4 meV. The crystal's lattice planes lie up to 10.2 Å apart, so each k-point near a band edge was put on a line of 16 across the zone, at right angles to those planes. As a check, the sums were repeated with lines of half as many, and with a Fourier series that is smoother from one line to the next, and on a coarser mesh of the interpolated bands, each time with other random shifts. That changes the given tables of Seebeck coefficients and conductivities by 3% or less, with a coefficient's size taken as at least 86 μV/K and at most 500. Any that it changes by over 5%, or doesn't give, is null, as is an axis's coefficient wherever its conductivity is. So is any mass or power factor that rests on one, or itself changes by over 10%, or whose best doping isn't settled.", "If the real crystal has a gap, even HSE06 may leave it too narrow or closed, since the structure was relaxed without one, which can move the bonds that set it.", "The undoped values hang on the overlap, and the coefficient above all on the assumption that electrons and holes have the same relaxation time.", "The values without an axis are for grains of all orientations side by side. It can conduct under 5% as well along c as it does at best, so the coefficient there is of little use, and a few carriers of the other sign can set it.", "The highest power factor is sought among the dopings of 10¹⁷ to 10²¹ per cm³ that give the coefficient the carriers' own sign, and leave the Fermi level within 0.5 eV of the overlap. At 600 and 900 K it is still rising at one of those limits. At 600 and 900 K its coefficient is under 100 μV/K in size, so the carriers' own conduction of heat would leave a poor thermoelectric.", "The remaining notes are on the crystal's structure and ground state.", "The crystal's relaxation moved far from the starting structure.", "Its volume ends 12% larger and its cell's c ends 20% longer than in the measured structure from which it began, which is beyond the usual error."]}, "run_times": {"this_property": ["r²SCAN+SOC single point with band energies, 4 runs (6 atoms, 384 k-points): from 18 s (bands at 40 k-points) to 47 s (bands at 271 k-points) on 16 vCPUs (AMD EPYC), summing to 2.0 min.", "r²SCAN+SOC single point with band energies, 5 runs (6 atoms, 384 k-points): from 3.2 min (bands at 226 k-points) to 6.1 min (bands at 227 k-points) on 4 vCPUs (Intel Xeon), summing to 21 min.", "BoltzTraP2, band interpolation and Boltzmann transport, 4 runs (6 atoms, 7 bands): from 51 s to 96 s (both of those: 1,801 irreducible k-points) on 4 vCPUs, summing to 4.4 min.", "BoltzTraP2, band interpolation and search for valleys (6 atoms, 7 bands, 676 irreducible k-points): 14 s on 4 vCPUs (AMD EPYC).", "Together these used 2.2 vCPU-hours."]}}